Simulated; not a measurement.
{"formula": "Rb7GdFe6O2(PO4)8", "space_group": "P-1", "property": "dielectric response", "method": {"name": "r²SCAN+U (U = 2.5 eV on Fe) finite displacements for the vibrations and the Born charges, by forces and Berry phases, and HSE06 perturbation theory for the electronic permittivity, at 0 K, in its magnetic order and averaged over that order's domains", "program": "dft", "known_error": "In our tests of this method on magnetic insulators in which HSE06 gave a value, most of them with a U, the electronic permittivity was typically 5% from the measured one (12 crystals, whose mean errors reached 10%), and the static one typically 7% (15, many measured at room temperature, whose mean errors reached 21%)."}, "notes": ["Perturbation theory here doesn't take r²SCAN with spin, so the electronic permittivity is HSE06's, on the same structure.", "The indices and the reflectance, at normal incidence, hold well below the gap and above the vibrations, and the polarisability is by Clausius and Mossotti's relation. A single permittivity is a mean over directions, and the single index and the reflectance follow from the mean electronic permittivity. The principal indices are listed lowest first, and the birefringence is their spread.", "Tensors have x along a and y in the plane of a and b, and a Born tensor is that of the atom at its site's listed position, with a row for each direction of the field. An element's sites are numbered in the structure's order.", "The listed frequencies are harmonic, at Γ and transverse, with each degenerate set given once. Stability away from Γ wasn't calculated.", "The remaining notes are on the crystal's structure and ground state.", "In our tests on oxides, the gap in r²SCAN with a U missed measured ones by 0.5 eV on average, and was about as often too wide as too narrow.", "r²SCAN+U can choose the wrong magnetic order, or give one to a crystal that really has none."], "caution": "The crystal's structure or ground state is in some doubt; see the notes after the results.", "structure": {"cell": {"a": 9.302, "b": 9.922, "c": 10.036, "alpha": 91.93, "beta": 94.23, "gamma": 115.96}, "sites": [["Rb", "1a", 0, 0, 0], ["Rb", "2i", 0.1271, 0.9767, 0.3752], ["Rb", "2i", 0.1827, 0.44, 0.9054], ["Rb", "2i", 0.4248, 0.7911, 0.6578], ["Gd", "1g", 0, 0.5, 0.5], ["Fe", "2i", 0.3359, 0.0935, 0.754], ["Fe", "2i", 0.3426, 0.422, 0.2776], ["Fe", "2i", 0.3448, 0.8933, 0.0325], ["P", "2i", 0.0593, 0.7576, 0.7795], ["P", "2i", 0.2902, 0.3326, 0.572], ["P", "2i", 0.3029, 0.7319, 0.3053], ["P", "2i", 0.4088, 0.2309, 0.0382], ["O", "2i", 0.0789, 0.6273, 0.7104], ["O", "2i", 0.1159, 0.2674, 0.2247], ["O", "2i", 0.126, 0.7837, 0.9286], ["O", "2i", 0.1504, 0.9021, 0.705], ["O", "2i", 0.1636, 0.392, 0.5536], ["O", "2i", 0.2046, 0.7099, 0.4255], ["O", "2i", 0.215, 0.1754, 0.6268], ["O", "2i", 0.2403, 0.8036, 0.1968], ["O", "2i", 0.2842, 0.5793, 0.2465], ["O", "2i", 0.3155, 0.2167, 0.8993], ["O", "2i", 0.3206, 0.0849, 0.1081], ["O", "2i", 0.3455, 0.3122, 0.4335], ["O", "2i", 0.4067, 0.3651, 0.1174], ["O", "2i", 0.414, 0.7331, 0.9712], ["O", "2i", 0.4327, 0.0075, 0.8764], ["O", "2i", 0.4297, 0.4415, 0.6695], ["O", "2i", 0.4816, 0.8366, 0.3546]], "relaxed_in": "r²SCAN+U (U = 2.5 eV on Fe)", "starting_structure": "a calculated one from the Materials Project"}, "values": {"static_permittivity": 11.7, "electronic_permittivity": 2.87, "ionic_permittivity": 8.85, "refractive_index": 1.69, "principal_refractive_indices": [1.668, 1.692, 1.719], "birefringence": 0.051, "reflectance_below_the_gap": 0.066, "electronic_polarisability_Å3_per_formula_unit": 75.8, "static_permittivity_tensor": [[10.2, 0.9, -1.7], [0.9, 11.0, -3.5], [-1.7, -3.5, 13.9]], "electronic_permittivity_tensor": [[2.87, 0, 0.08], [0, 2.86, -0.03], [0.08, -0.03, 2.86]], "born_charges_e": [{"site": "Rb1", "mean": 1.27, "tensor": [[1.71, 0.06, -0.05], [0.05, 1.1, 0.14], [-0.05, 0.19, 1.0]]}, {"site": "Rb2", "mean": 1.32, "tensor": [[1.34, -0.05, -0.04], [0, 1.35, 0.03], [-0.05, 0.05, 1.26]]}, {"site": "Rb3", "mean": 1.29, "tensor": [[1.3, 0.02, 0.03], [-0.02, 1.4, -0.08], [0.04, -0.08, 1.19]]}, {"site": "Rb4", "mean": 1.24, "tensor": [[1.18, -0.08, -0.06], [-0.08, 1.09, 0.19], [-0.03, 0.2, 1.46]]}, {"site": "Gd", "mean": 4.29, "tensor": [[4.72, 0.08, -0.08], [-0.05, 4.05, 0.61], [-0.15, -0.38, 4.08]]}, {"site": "Fe1", "mean": 3.25, "tensor": [[3.03, -0.11, 0.58], [-0.18, 3.28, -0.78], [0.77, -0.55, 3.43]]}, {"site": "Fe2", "mean": 3.62, "tensor": [[3.75, 0.68, 0.08], [0.14, 3.69, 0.51], [0.36, 0.11, 3.42]]}, {"site": "Fe3", "mean": 3.28, "tensor": [[3.31, -0.08, 0.36], [0.21, 3.27, -0.48], [0.11, 0.05, 3.26]]}, {"site": "P1", "mean": 3.8, "tensor": [[4.19, 0.69, 0.34], [0.67, 3.91, 0.27], [0.12, 0.96, 3.3]]}, {"site": "P2", "mean": 4.0, "tensor": [[3.71, -0.4, 0.93], [0.19, 3.91, -0.06], [-0.07, -0.54, 4.37]]}, {"site": "P3", "mean": 3.77, "tensor": [[3.43, -0.12, -0.57], [-0.04, 4.49, -0.16], [-0.28, -1.06, 3.41]]}, {"site": "P4", "mean": 3.47, "tensor": [[3.28, -0.9, -0.54], [-0.53, 3.61, 0.49], [-0.24, 0.95, 3.53]]}, {"site": "O1", "mean": -1.9, "tensor": [[-1.53, 0.16, 0.18], [0.34, -2.05, -0.96], [0.33, -0.96, -2.11]]}, {"site": "O2", "mean": -2.02, "tensor": [[-3.24, -0.9, -0.31], [-1.04, -1.68, -0.3], [-0.47, -0.41, -1.16]]}, {"site": "O3", "mean": -1.89, "tensor": [[-1.95, -0.46, -0.98], [-0.47, -1.38, -0.46], [-0.69, -0.5, -2.34]]}, {"site": "O4", "mean": -1.86, "tensor": [[-1.5, -0.94, -0.04], [-0.62, -2.85, 0.34], [-0.24, -0.23, -1.23]]}, {"site": "O5", "mean": -2.05, "tensor": [[-3.24, 0.94, -0.51], [0.66, -1.52, 0.12], [-0.37, 0.32, -1.4]]}, {"site": "O6", "mean": -1.98, "tensor": [[-1.89, -0.58, 0.86], [-0.46, -1.89, 0.46], [0.81, 0.76, -2.16]]}, {"site": "O7", "mean": -2.06, "tensor": [[-1.6, 0.37, -0.6], [0.23, -2.58, 0.79], [-0.55, 1.03, -2.01]]}, {"site": "O8", "mean": -1.86, "tensor": [[-1.42, 0.19, -0.06], [0.21, -1.81, 1.1], [-0.08, 0.91, -2.35]]}, {"site": "O9", "mean": -1.84, "tensor": [[-1.51, 0.8, 0.17], [0.99, -3.03, -0.29], [-0.03, 0.14, -0.99]]}, {"site": "O10", "mean": -1.64, "tensor": [[-1.33, 0.35, 0.11], [0.29, -1.25, -0.37], [-0.22, -0.36, -2.35]]}, {"site": "O11", "mean": -1.67, "tensor": [[-1.43, 0.44, 0.16], [0.15, -2.22, 0.13], [0.15, -0.1, -1.36]]}, {"site": "O12", "mean": -1.88, "tensor": [[-1.28, 0.1, 0.03], [-0.01, -1.35, 0.36], [0.41, 0.46, -3.01]]}, {"site": "O13", "mean": -1.99, "tensor": [[-1.76, 0.88, 1.06], [0.78, -1.92, -1.1], [0.87, -1.06, -2.29]]}, {"site": "O14", "mean": -1.66, "tensor": [[-2.27, 0.2, 0.22], [0.37, -1.54, -0.22], [0.29, -0.27, -1.15]]}, {"site": "O15", "mean": -1.86, "tensor": [[-1.83, 0.13, -0.63], [0.07, -1.66, 0.62], [-0.62, 0.38, -2.09]]}, {"site": "O16", "mean": -1.9, "tensor": [[-1.97, -0.82, -0.8], [-0.88, -2.02, -0.68], [-0.65, -0.55, -1.72]]}, {"site": "O17", "mean": -1.75, "tensor": [[-1.99, -0.59, 0.1], [-0.98, -1.82, 0.15], [0.4, 0.42, -1.44]]}], "infrared_active_frequencies_cm-1": [26, 31, 47, 50, 52, 61, 67, 74, 79, 81, 83, 90, 98, 104, 110, 113, 118, 128, 135, 141, 148, 149, 154, 163, 164, 175, 184, 195, 199, 214, 215, 223, 226, 228, 242, 251, 261, 273, 275, 306, 316, 325, 335, 350, 381, 387, 398, 402, 413, 421, 437, 444, 462, 473, 490, 522, 540, 543, 549, 568, 578, 590, 591, 596, 610, 620, 630, 636, 946, 947, 964, 971, 976, 986, 1004, 1012, 1017, 1025, 1033, 1038, 1051, 1067, 1082, 1162], "permittivity_that_each_adds": [2.4, 1.09, 0.33, 0.29, 0.08, 0.07, 0.03, 0.36, 0.03, 0.02, 0.01, 0.2, 0.1, 0.09, 0.1, 0.03, 0.11, 0.01, 0.13, 0.12, 0.02, 0.04, 0.07, 0.02, 0.02, 0.02, 0.06, 0.04, 0.15, 0.04, 0.09, 0.14, 0.24, 0.09, 0.08, 0.02, 0.05, 0.0, 0.09, 0.15, 0.07, 0.21, 0.1, 0.29, 0.02, 0.08, 0.05, 0.02, 0.0, 0.07, 0.01, 0.02, 0.01, 0.01, 0.04, 0.07, 0.01, 0.01, 0.01, 0.07, 0.0, 0.01, 0.02, 0.01, 0.01, 0.0, 0.01, 0.01, 0.03, 0.09, 0.0, 0.05, 0.03, 0.01, 0.05, 0.02, 0.07, 0.02, 0.11, 0.05, 0.01, 0.02, 0.01, 0.01], "other_optical_frequencies_cm-1": [33, 37, 48, 50, 55, 64, 70, 78, 81, 87, 96, 98, 107, 113, 118, 132, 133, 144, 151, 161, 166, 174, 181, 190, 195, 203, 204, 210, 213, 227, 230, 238, 252, 260, 274, 290, 295, 307, 328, 342, 358, 379, 381, 402, 411, 418, 429, 430, 448, 457, 466, 471, 532, 538, 548, 554, 581, 583, 587, 598, 608, 615, 634, 644, 655, 945, 948, 959, 966, 978, 988, 1003, 1013, 1024, 1027, 1028, 1043, 1051, 1074, 1135, 1153], "highest_polar_longitudinal_frequency_cm-1": 1172}, "ground_state": {"method": "r²SCAN+U", "program": "dft", "energy_above_hull_meV_per_atom": 0, "magnetic_order": "ferrimagnetic", "kind_of_order_is_decided_in_this_method": false}, "notes_on_the_results": {"notes": ["Of the 8.85 that the ions add to the mean permittivity, 2.40 comes from the vibration at 26 cm⁻¹ (kinetic energy 87% Rb) and 1.09 from that at 31 cm⁻¹ (87% Rb). The polar vibrations' mean frequency, weighted by what each adds and taken over inverse squares, is 42 cm⁻¹.", "The lowest optical vibration's kinetic energy is 87% Rb, and the highest one's 65% O and 35% P.", "The structure's symmetry forbids piezoelectricity.", "For comparison, the crystal was relaxed again and calculated wholly in PBEsol, with a U of 3.5 eV on Fe. Its volume there is 0.2% smaller. Its gap on the k-mesh is then 2.01 eV. That gives a mean electronic permittivity of 3.36 and no firm static one, with the lowest vibration at 22 cm⁻¹. That relaxation, and any run in PBEsol with phonons or Berry phases, count in this record's times, but not in its values.", "The remaining notes are on the crystal's structure and ground state.", "The magnetic order is undecided, since the lowest states are too close to rank with confidence."]}, "run_times": {"this_property": ["r²SCAN+U finite-difference Γ-point phonons with their ground state (56 atoms, 3×3×3 k-mesh, spin-polarised): 2.7 h on 16 vCPUs (AMD EPYC).", "r²SCAN+U single point with Berry-phase polarisation, 337 runs (56 atoms, 36 k-points, spin-polarised): 47 s to 5.3 min each on 16 vCPUs, summing to 8.0 h.", "HSE06 single point (56 atoms, 8 k-points, spin-polarised): 9.7 min on 16 vCPUs (Intel Xeon).", "HSE06 DFPT permittivity and Born charges with their ground state (56 atoms, 8 k-points, further k-points of its own for the field's response, spin-polarised): 19 min on 32 vCPUs (AMD EPYC).", "PBEsol+U single point, 2 runs (56 atoms, spin-polarised): 30 s (18 k-points) and 3.4 min (48 k-points) on 16 vCPUs.", "PBEsol+U relaxation (56 atoms, 18 k-points, spin-polarised, 7 steps): 50 s on 16 vCPUs (AMD EPYC).", "PBEsol+U single point with band energies, 2 runs (56 atoms, 48 k-points, spin-polarised): 2.0 min (bands at 38 k-points) and 5.3 min (bands at 29 k-points) on 16 vCPUs (Intel Xeon).", "PBEsol+U DFPT Γ-point phonons, permittivity and Born charges with their ground state (56 atoms, 3×3×3 k-mesh, further k-points of its own for the field's response, spin-polarised): 49 min on 16 vCPUs (AMD EPYC).", "Together these used 200 vCPU-hours."]}}